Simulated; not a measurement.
{"formula": "CuF3", "space_group": "R-3c", "property": "orbital make-up of the electronic states", "method": {"name": "r²SCAN, with Löwdin's projections of the states", "program": "our DFT code", "known_error": "In our tests on 61 crystals, our DFT code and VASP agreed within 0.05 eV on a centre and 1 point on a share nine times in ten, but another choice of orbitals often changes a share by 10 to 60% of itself, and typically moves a centre by 0.1 eV, or by 0.3 for an early metal's d and 0.7 for a metal's p."}, "notes": ["Our DFT code projects the states on free atoms' orbitals, made orthogonal by Löwdin's method, and our own script averages over energy, so counts and shares are approximate.", "A shell's centre is the mean energy of the middle 80% of its filled states, over all its element's atoms, and its marks are the means around their 10% and 90% points. Its count includes its share of the bonds, so a formally empty shell has one too.", "What a shell has below the lowest energy that is counted, as in the 2s bands of N, O and F, is left out, so its count can be short.", "Energies are from the valence-band top, and states are counted down to −12 eV. A shell may have gaps between its marks, so its centre is a mean and needn't be a level. Weight in a distant band can pull a mark far out, and the centre too.", "The shares of the highest filled and the lowest empty state are means over any states that are degenerate with them. Those within 0.3 eV can differ, since a flatter band nearby can outweigh that state.", "The rest of the states lies in shells that aren't named, such as most elements' outer s, or in no orbital, as between the atoms. Most metals' empty p shells aren't projected on, so their neighbours' counts and shares take in part of that weight.", "The remaining notes are on the crystal's structure and ground state.", "r²SCAN can choose the wrong magnetic order, or give one to a crystal that really has none."], "caution": "The crystal's structure or ground state is in some doubt; see the notes after the results.", "values": {"filled_shells": {"Cu 3d": {"electrons_per_atom": 8.7, "centre_eV": -3.07, "lower_mark_eV": -5.4, "upper_mark_eV": -0.6}, "F 2p": {"electrons_per_atom": 5.6, "centre_eV": -1.99, "lower_mark_eV": -4.8, "upper_mark_eV": -0.3}}, "shares_within_0.3_eV_of_the_valence_band_top_percent": {"F 2p": 74, "Cu 3d": 25, "the rest": 1}, "shares_within_0.3_eV_of_the_conduction_band_bottom_percent": {"Cu 3d": 59, "F 2p": 38, "the rest": 3}, "shares_of_the_highest_filled_state_percent": {"F 2p": 74, "Cu 3d": 24, "the rest": 2}, "shares_of_the_lowest_empty_state_percent": {"Cu 3d": 60, "F 2p": 36, "the rest": 4}}, "structure": {"cell": {"a": 4.855, "c": 13.008}, "sites": [["Cu", "6b", 0, 0, 0], ["F", "18e", 0.3713, 0, 0.25]], "relaxed_in": "r²SCAN", "starting_structure": "a calculated one, made by putting other elements into a structure from the Materials Project or the Crystallography Open Database and relaxing it with the learned potential PET-OMat"}, "ground_state": {"method": "r²SCAN", "program": "our DFT code", "energy_above_hull_meV_per_atom": 0, "magnetic_order": "antiferromagnetic"}, "notes_on_the_results": {"notes": ["The remaining notes are on the crystal's structure and ground state.", "Without a U, the gap in r²SCAN of a compound with moments on an open d shell can be several times too narrow."]}, "run_times": {"this_property": ["Our DFT code, r²SCAN single point with density of states (8 atoms, 6×6×6 k-mesh, 14×14×14 k-mesh for the density of states, spin-polarised): 18 s on 16 vCPUs (AMD EPYC)."]}}